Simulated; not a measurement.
{"formula": "CaMgGe", "space_group": "Pnma", "property": "point defect", "of": {"defect": "interstitial Ge"}, "method": {"name": "r²SCAN supercell at one k-point, searched from several starting structures in PBEsol, corrected for its size, and set against HSE06's band edges", "program": "VASP 6.6.1, with our DFT code for the band edges and the permittivity, and pydefect 0.10.1 for the correction", "known_error": "This sort of defect wasn't checked systematically, but donors' levels deeper than 0.1 eV were 0.4 eV from measured ones on average, and anion vacancies' 0.6 eV; formation energies were 0.5 eV off for Schottky and Frenkel pairs, nearly all in halides, and a like calculation of neutral oxygen vacancies was 0.8 eV off."}, "notes": ["Charges from +4 to 0 were calculated, in a supercell of 48 atoms whose images lie 11.2 Å apart. There, at one mean-value k-point, away from Γ, VASP relaxed 19 defect structures with PBEsol, and then, with r²SCAN, the best at each charge that the defect held. A relaxation stops, often at its first step in the second functional, once it is predicted to gain under 4 meV more in the first or 8 meV in the second, and that gain is counted. One that runs out of steps may have up to 50 meV left. The size correction (after Kumagai and Oba) uses a static permittivity of 24 to 28 by axis, from our DFT code's perturbation theory with r²SCAN. That functional gives this crystal a direct gap of only 0.28 eV, so the permittivity is a rough one, from a coarse k-mesh that avoids the points of high symmetry.", "Only its likeliest places were calculated, so a lower one may have been missed. Only the nearest neighbours are listed, so longer bonds may be left out."], "caution": "Some of these results are doubtful; see the notes after them.", "structure": {"cell": {"a": 7.5, "b": 4.439, "c": 8.33}, "sites": [["Ca", "4c", 0.0197, 0.25, 0.1805], ["Mg", "4c", 0.1428, 0.25, 0.5634], ["Ge", "4c", 0.2691, 0.25, 0.8856]], "relaxed_in": "r²SCAN", "starting_structure": "a calculated one from the Materials Project"}, "values": {"host_band_gap_eV": 0.29, "stable_charges": [0], "further_charges_may_be_stable": true, "transition_levels": [], "formation_energy_with_fermi_level_at_valence_band_top_eV": {"+2": 3.03, "+1": 2.65, "0": 2.54}, "formation_energy_with_fermi_level_in_mid_gap_eV": 2.54, "growth_for_these_energies": {"favours_the_defect": "most", "chemical_potentials_from_elements_at_0_K_eV": {"Ge": -0.15}, "in_equilibrium_with": ["solid CaGe₂ from the Materials Project", "solid Mg₂Ge from the Materials Project"]}, "opposite_growth": {"chemical_potentials_from_elements_at_0_K_eV": {"Ge": -1.66}, "in_equilibrium_with": ["solid Ca₂Ge from the Materials Project", "solid CaMg₂ from the Materials Project"], "adds_to_formation_energy_eV": 1.51}}, "ground_state": {"method": "r²SCAN", "program": "our DFT code", "energy_above_hull_meV_per_atom": 0, "magnetic_order": "none"}, "notes_on_the_results": {"notes": ["Aligned by the mean electrostatic potential, HSE06's valence-band top lies 0.08 eV below r²SCAN's, and its conduction-band bottom 0.02 eV above r²SCAN's, whose gap is 0.19 eV with the supercell's settings. Unless it is said below, a deep level stays put while those edges move, so its depth changes by that edge's shift.", "The defect is neutral at every Fermi level, with no level in the gap. No positive state was found to be stable in the gap (though the crossing (+1/0) lies only 0.11 eV inside the valence band).", "At a charge of 0, it has 2 Ge at 2.48 to 2.59 Å, 2 Mg at 2.62 to 2.65 Å and 3 Ca at 2.64 to 2.94 Å, and one Ca atom has moved 0.7 Å away from it.", "At a charge of +2 it or the atoms near it can rearrange, but the best such structure that was found misses being stable by 0.49 eV where it comes nearest: it has 3 Ge at 2.49 to 2.69 Å, 3 Mg at 2.51 to 2.73 Å and 1 Ca at 2.87 Å, and one Mg atom has moved 1.5 Å away from it.", "From its element at 0 K, whatever else that would form, it costs 0.15 eV less.", "No run was made at a negative charge, since the search stops where PBEsol shows no level of the defect's own for more electrons, so such a state isn't ruled out.", "The remaining notes are on the crystal's structure and ground state.", "Learned potentials relaxed some other structures of this formula and put them higher, and DFT didn't calculate them, so one may still be lower.", "In r²SCAN, a gap as narrow as this crystal's is often half the real one, or less."]}, "run_times": {"this_property": ["Our DFT code, r²SCAN single point (12 atoms, 45 k-points): 7 s on 4 vCPUs (AMD EPYC).", "Our DFT code, HSE06 single point with band energies, 2 runs (12 atoms, 54 k-points, bands at 4 k-points): 96 s to 2.0 min each on 16 vCPUs (AMD EPYC).", "Our DFT code, r²SCAN single point with band energies (12 atoms, 72 k-points, bands at 4 k-points): 12 s on 4 vCPUs (AMD EPYC).", "Our DFT code, r²SCAN DFPT permittivity and Born charges with their ground state (12 atoms, 45 k-points): 3.3 min on 16 vCPUs (AMD EPYC).", "Our DFT code, r²SCAN DFPT Γ-point phonons with their ground state (12 atoms, 45 k-points): 9.2 min on 16 vCPUs (AMD EPYC).", "pydefect, finite-size charge corrections, 15 runs: 2 to 3 s each on 4 vCPUs, summing to 31 s.", "Its runs, timed or not, include those on the perfect crystal, and any on an element, but not those behind its hull of competing phases."]}}